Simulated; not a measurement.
{"formula": "KAsF6", "space_group": "R-3m", "property": "point defect", "of": {"defect": "Si on As's site"}, "method": {"name": "HSE06 supercell at one k-point, with the atoms held where r²SCAN left them after a search in PBEsol, and corrected for its size", "program": "VASP 6.6.1, with our DFT code for the band gap and the permittivities, and pydefect 0.10.1 for the correction", "known_error": "Only two deep acceptors' levels were checked, which were 0.06 and 0.13 eV deeper than measured; it binds localised holes less deeply than our study in r²SCAN, by up to 2 eV in the widest gaps."}, "notes": ["Charges from +1 to −1 were calculated, in a supercell of 64 atoms whose images lie 9.8 Å apart. There, at one mean-value k-point, away from Γ, VASP relaxed eleven defect structures with PBEsol, and then, with r²SCAN, the best at each charge that the defect held. A relaxation stops, often at its first step in the second functional, once it is predicted to gain under 4 meV more in the first or 8 meV in the second, and that gain is counted. One that runs out of steps may have up to 50 meV left. The size correction (after Kumagai and Oba) uses a static permittivity of 4.6 to 5.3 by axis.", "Only the nearest neighbours are listed, so longer bonds may be left out.", "The remaining notes are on the crystal's structure and ground state.", "A measured crystal that otherwise matches it is reported with a distortion to a lower symmetry, which the calculated one lacks.", "The gap of a halide in r²SCAN is typically 25 to 35% too narrow, by our tests."], "caution": "Some of these results are doubtful; see the notes after them.", "values": {"host_band_gap_eV": 7.96, "stable_charges": [0, -1], "further_charges_may_be_stable": true, "transition_levels": [{"charges": "0/-1", "above_valence_band_eV": 2.15, "below_conduction_band_eV": 5.81}]}, "structure": {"cell": {"a": 7.376, "c": 7.153}, "sites": [["K", "3a", 0, 0, 0], ["As", "3b", 0, 0, 0.5], ["F", "18h", 0.1104, 0.8896, 0.6424]], "relaxed_in": "r²SCAN", "starting_structure": "a calculated one from the Materials Project"}, "ground_state": {"method": "r²SCAN", "program": "our DFT code", "energy_above_hull_meV_per_atom": 0, "magnetic_order": "none"}, "notes_on_the_results": {"notes": ["VASP then ran HSE06 on two of the defect's structures and on the perfect cell, with the atoms held. Those are the states that were stable in r²SCAN or might become so, and the hybrid hasn't tested any other charge. The valence-band top is the perfect cell's highest level, moved by r²SCAN's step from its k-point to the true top, and the gap of 8.0 eV is HSE06's by our DFT code.", "As the Fermi level rises through the gap, the defect's charge goes from 0 to −1. (0/−1) lies 2.15 eV above the valence-band top and 5.81 eV below the conduction-band bottom. No positive state was found to be stable in the gap (but no starting structure put a second hole into the first one's distortion).", "Counting from the valence-band top, the study from r²SCAN's energies, in the same gap, has (0/−1) at 3.96 eV. That study's energy at a charge of 0 isn't plain r²SCAN's, whose self-interaction tends to spread a carrier. The trapped hole's energy is taken from its orbital, as calculated in the same structure without that carrier.", "At a charge of −1, it has 6 F at 1.70 Å, where As had 6 F at 1.74 Å. At a charge of 0, with one unpaired electron and 97% of the atoms' spin on two F, it has 6 F at 1.63 to 1.84 Å, where As had 6 F at 1.74 Å.", "With self-interaction taken out, the study in r²SCAN traps a hole 3.96 eV from the valence-band top, at a charge of 0. Methods can differ by half an eV or more on such a carrier, even on one structure.", "HSE06 often makes so wide a gap too narrow, by a few tenths of an eV or, in the widest, by over 2 eV, so levels may lie further from one edge or both than is given, and one just inside the true gap may be missed.", "Another form of this crystal is 2 meV per atom lower, so this one may be unstable to a distortion that this supercell can't hold."]}, "run_times": {"this_property": ["Our DFT code, r²SCAN single point (8 atoms, 100 k-points): 7 s on 4 vCPUs (AMD EPYC).", "Our DFT code, HSE06 single point (8 atoms, 54 k-points): 8 s on 16 vCPUs (AMD EPYC).", "Our DFT code, r²SCAN single point with band energies (8 atoms, 160 k-points, bands at 4 k-points): 10 s on 4 vCPUs (AMD EPYC).", "Our DFT code, r²SCAN DFPT Γ-point phonons, permittivity and Born charges with their ground state (8 atoms, 100 k-points, further k-points of its own for the field's response): 16 s on 16 vCPUs (AMD EPYC).", "pydefect, finite-size charge corrections, 18 runs: 2 to 4 s each on 4 vCPUs (AMD EPYC), summing to 44 s.", "Its runs, timed or not, include those on the perfect crystal, and the semilocal search for the defect's structures."]}}